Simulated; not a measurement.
{"formula": "Ba5La3Te8", "space_group": "R-3m", "property": "relaxed structure and formation energy", "method": {"name": "r²SCAN+rVV10", "program": "dft"}, "notes": ["A learned potential took the relaxation's first steps, and DFT finished it. No distortion of lower symmetry was looked for, except any that an order of spins or orbitals brings, so the crystal may be unstable against one.", "The values with spin–orbit coupling rest on a further run, with no atom moved. All the others leave it out.", "The hull is built from a list of measured and predicted phases of these elements, in the same method. Most of those were relaxed by a learned potential and then loosely by DFT, which in a few left the potential's cell as it was.", "The states at the Fermi level are averaged over about 0.1 eV.", "A label such as Ba1 counts that element's sites, in the structure's order.", "The formation energy is relative to bcc Ba, double hcp La and trigonal Te.", "Our list of phases has no other structure of this formula, so none was compared."], "values": {"formation_energy_eV_per_atom": -1.979, "energy_above_hull_meV_per_atom": 33, "cohesive_energy_eV_per_atom": 4.72, "band_gap_eV": 0.0, "states_at_fermi_level_per_eV_per_atom": 0.44, "unenhanced_sommerfeld_coefficient_mJ_per_K2_per_mol_of_atoms": 1.04, "density_g_per_cm3": 5.68, "volume_Å3_per_atom": 38.84, "magnetic_order": "none", "formation_energy_with_spin_orbit_eV_per_atom": -1.973, "band_gap_with_spin_orbit_eV": 0.0, "states_at_fermi_level_with_spin_orbit_per_eV_per_atom": 0.44, "dimensions_of_bonding": 3, "is_polar": false, "nearest_neighbours_Å": {"La–Te": 3.28, "Ba–Te": 3.39}, "neighbours": {"Ba1": "6 Te at 3.39 Å [BaTe₆ octahedron]", "Ba2": "6 Te at 3.39 Å [BaTe₆ octahedron, angles 86 to 94°]", "Ba3": "6 Te (2 at 3.48 and 4 at 3.49 Å) [BaTe₆ octahedron, angles 86 to 94°]", "La": "6 Te (4 at 3.28 and 2 at 3.30 Å) [LaTe₆ octahedron]", "Te1": "3 La at 3.30 Å and 3 Ba at 3.48 Å", "Te2": "2 La at 3.28 Å and 4 Ba (2 at 3.39 and 2 at 3.49 Å)"}, "lowest_mixture_of_other_formulas": [{"formula": "BaTe", "space_group": "Fm-3m", "share_of_atoms": 0.625, "formation_energy_eV_per_atom": -2.114, "structure_is_from": "the Materials Project"}, {"formula": "LaTe", "space_group": "Fm-3m", "share_of_atoms": 0.375, "formation_energy_eV_per_atom": -1.842, "structure_is_from": "the Materials Project"}], "energy_above_that_mixture_meV_per_atom": 33}, "structure": {"cell": {"a": 9.535, "c": 23.676}, "sites": [["Ba", "3a", 0, 0, 0], ["Ba", "3b", 0, 0, 0.5], ["Ba", "9d", 0.5, 0, 0.5], ["La", "9e", 0.5, 0, 0], ["Te", "6c", 0, 0, 0.2567], ["Te", "18h", 0.1616, 0.8384, 0.5884]], "relaxed_in": "r²SCAN+rVV10", "before_relaxation": {"source": "a calculated one from the Alexandria database", "space_group": "R-3m", "cell": {"a": 9.604, "c": 23.849}, "sites": [["Ba", "3a", 0, 0, 0], ["Ba", "3b", 0, 0, 0.5], ["Ba", "9d", 0.5, 0, 0.5], ["La", "9e", 0.5, 0, 0], ["Te", "6c", 0, 0, 0.2575], ["Te", "18h", 0.161, 0.839, 0.5889]]}}, "notes_on_the_results": {"notes": ["Through their 6 Te, Ba1 and Ba2 each share edges with 6 Ba and 6 La, and corners with 6 Ba (Ba–Te–Ba 175°). Through its 6 Te, Ba3 shares edges with 8 Ba and 4 La, and corners with 6 La. Through its 6 Te, La shares edges with 8 Ba and 4 La, and corners with 6 Ba.", "The relaxed crystal is itself among the listed phases, one from Alexandria.", "No lower state came from starting with parallel or opposed spins. The first, coarse run had moments, which died in the relaxation."], "on_the_method": {"known_error": "On compounds with a large volume per atom in our tests, it missed measured formation enthalpies by 0.06 eV per atom and volumes by 1.7% on average. Its competing phases and elements may have used any of our builds. Put on one zero, their energies agreed within 0.13 meV per atom in nine of ten, but about one magnetic run in fifty ended in another state."}}, "run_times": {"relaxation_and_ground_state": ["The learned potential PET-MAD, first guess at the structure, which DFT may not use (16 atoms): 16 s on 4 vCPUs (Intel Xeon).", "r²SCAN+rVV10 single point, 8 runs: from 11 s (16 atoms, 16 k-points, spin-polarised) to 2.5 min (32 atoms, 32 k-points, spin-polarised, light settings) on 4 vCPUs, summing to 6.9 min.", "r²SCAN+rVV10 relaxation, 2 runs (16 atoms, 4×4×4 k-mesh, spin-polarised, 5 steps): 20 to 29 s each on 16 vCPUs (AMD EPYC).", "r²SCAN+rVV10 relaxation (16 atoms, 196 k-points, 2 steps): 98 s on 4 vCPUs (Intel Xeon Platinum 8259CL).", "r²SCAN+rVV10 single point with band energies (16 atoms, 4×4×4 k-mesh, bands at 60 k-points): 99 s on 4 vCPUs (Intel Xeon Platinum 8488C).", "r²SCAN+rVV10 single point with density of states (16 atoms, 3×3×3 k-mesh, 6×6×6 k-mesh for the density of states): 55 s on 4 vCPUs (Intel Xeon Platinum 8124M).", "r²SCAN+rVV10+SOC single point with density of states (16 atoms, 3×3×3 k-mesh, 6×6×6 k-mesh for the density of states): 5 s on one H100 GPU.", "Together these used 59 vCPU-minutes and 5 s of an H100."]}}